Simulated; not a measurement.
{"formula": "Cs2KCuF6", "space_group": "Fm-3m", "property": "altermagnetism and spin splitting", "method": {"name": "r²SCAN", "program": "dft", "known_error": "Its classing of a given order agreed with a second analysis for all 137 antiferromagnets in our tests, so it is as sure as the calculated order and structure."}, "notes": ["In the calculated order, spins are opposed in half of the Cu–Cu pairs at 6.33 Å and in all at 8.95 Å. The real crystal's pattern can be another.", "The remaining notes are on the crystal's structure and ground state.", "r²SCAN can choose the wrong magnetic order, or give one to a crystal that really has none."], "caution": "The crystal's structure or ground state is in some doubt; see the notes after the results.", "values": {"is_altermagnet": false, "largest_spin_moment_within_a_sphere_μB": 1.22}, "structure": {"cell": {"a": 8.947}, "sites": [["Cs", "8c", 0.25, 0.25, 0.25], ["K", "4a", 0, 0, 0], ["Cu", "4b", 0.5, 0.5, 0.5], ["F", "24e", 0.2874, 0, 0]], "relaxed_in": "r²SCAN", "starting_structure": "a calculated one from the Materials Project"}, "ground_state": {"method": "r²SCAN", "program": "dft", "energy_above_hull_meV_per_atom": 0, "magnetic_order": "antiferromagnetic"}, "notes_on_the_results": {"notes": ["It isn't an altermagnet, since a translation takes one spin's atoms to the other's, which makes the two spins' bands the same at every k-point. None of the orders that were searched is one.", "The remaining notes are on the crystal's structure and ground state.", "Without a U, the gap in r²SCAN of a compound with moments on an open d shell can be several times too narrow."]}}